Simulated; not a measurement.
{"formula": "Ba8MgAg2", "space_group": "Cm", "property": "Bader charges", "method": {"name": "r²SCAN, with Bader's analysis of the density", "program": "our DFT code", "known_error": "In our tests on over 100 crystals, our DFT code's and VASP's mean charges of an element differed by 0.01 e in the median, and by about 0.3 e at most, in perchlorates, where our DFT code's match a calculation with all the electrons."}, "notes": ["Sites are numbered by element in the order of the structure's list, and are given only where an element's atoms differ by 0.05 e or more.", "A Bader charge is not an oxidation state: in a salt it's usually smaller, and in an alloy it also counts how the atoms share the space.", "Our own script averages the atoms' charges, and gives any maximum of the density on a bond between two like atoms of a non-metal or metalloid to those atoms.", "The remaining notes are on the crystal's structure and ground state.", "r²SCAN can give a metal moments that are too large, or that the real one lacks, and can choose the wrong order."], "caution": "Some of these results are doubtful; see the notes after them.", "values": {"mean_charges_e": null}, "structure": {"cell": {"a": 10.91, "b": 15.408, "c": 6.586, "beta": 103.34}, "sites": [["Ba", "2a", 0, 0, 0], ["Ba", "2a", 0.2616, 0, 0.5886], ["Ba", "4b", 0.1301, 0.2494, 0.7921], ["Ba", "4b", 0.3211, 0.3669, 0.3896], ["Ba", "4b", 0.4425, 0.1332, 0.196], ["Mg", "2a", 0.6336, 0, 0.8085], ["Ag", "4b", 0.1312, 0.181, 0.2921]], "relaxed_in": "r²SCAN", "starting_structure": "a calculated one from the Alexandria database"}, "ground_state": {"method": "r²SCAN", "program": "our DFT code", "energy_above_hull_meV_per_atom": 59, "magnetic_order": "ferromagnetic", "kind_of_order_is_decided_in_this_method": false}, "notes_on_the_results": {"notes": ["A run for this analysis departs from the ground state's: a moment differs by 0.22 μB. So one of the two isn't converged, or they are in different states. For that reason its figures, which follow, don't count as the crystal's values.", "Bader charges, in e, as each element's mean: Ba +0.68, Mg −1.77 and Ag −1.86.", "Where an element's atoms differ, their charges by site are: Ba1 +0.74, Ba2 +0.75, Ba3 +0.66, Ba4 +0.67 and Ba5 +0.67.", "The atoms' regions have mean volumes, in Å³, of: Ba 44.8, Mg 73.7 and Ag 53.2.", "The remaining notes are on the crystal's structure and ground state.", "The magnetic order is undecided, since no order with opposed spins was tried."]}, "run_times": {"this_property": ["Our DFT code, r²SCAN single point with Bader charges, 2 runs (11 atoms, 200 k-points, spin-polarised): 6.5 to 11 min each on 16 vCPUs (AMD EPYC)."]}}